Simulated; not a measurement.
{"formula": "Ba2MgTaO6", "space_group": "Fm-3m", "property": "orbital make-up of the electronic states", "method": {"name": "r²SCAN, with Löwdin's projections of the states", "program": "our DFT code", "known_error": "In our tests on 61 crystals, our DFT code and VASP agreed within 0.05 eV on a centre and 1 point on a share nine times in ten, but another choice of orbitals often changes a share by 10 to 60% of itself, and typically moves a centre by 0.1 eV, or by 0.3 for an early metal's d and 0.7 for a metal's p."}, "notes": ["Our DFT code projects the states on free atoms' orbitals, made orthogonal by Löwdin's method, and our own script averages over energy, so counts and shares are approximate.", "A shell's centre is the mean energy of the middle 80% of its filled states, over all its element's atoms, and its marks are the means around their 10% and 90% points. Its count includes its share of the bonds, so a formally empty shell has one too.", "What a shell has below the lowest energy that is counted, as in the 2s bands of N, O and F, is left out, so its count can be short.", "Energies are from the Fermi level, and states are counted down to −12 eV, or −17 for Ba 5p. A shell may have gaps between its marks, so its centre is a mean and needn't be a level. Weight in a distant band can pull a mark far out, and the centre too.", "Densities of states are of both spins, and are converged to about 5%, except beside narrow peaks and in dips. Those at the Fermi level are averaged over about 0.1 eV, so beside a steep edge they take in its tail.", "The rest of the states lies in shells that aren't named, such as most elements' outer s, or in no orbital, as between the atoms. Most metals' empty p shells aren't projected on, so their neighbours' counts and shares take in part of that weight.", "The empty d shell of Ba is projected on for the shares, and not for the counts.", "The d shell of Ba is wide enough to take in part of the neighbours' states, so its weight at the Fermi level can be too high.", "These states are calculated without spin–orbit coupling, which would split Ba 5p and Ta 5d.", "The remaining notes are on the crystal's structure and ground state.", "r²SCAN can give a metal moments that are too large, or that the real one lacks, and can choose the wrong order."], "caution": "The crystal's structure or ground state is in some doubt; see the notes after the results.", "values": {"filled_shells": {"Ba 5p": {"electrons_per_atom": 5.9, "centre_eV": -10.18, "lower_mark_eV": -10.5, "upper_mark_eV": -9.0}, "Ta 5d": {"electrons_per_atom": 2.4, "centre_eV": -3.11, "lower_mark_eV": -4.7, "upper_mark_eV": -2.4}, "O 2p": {"electrons_per_atom": 5.1, "centre_eV": -1.72, "lower_mark_eV": -3.7, "upper_mark_eV": -0.4}}, "states_at_the_fermi_level_per_eV_per_atom": 0.48, "mean_states_per_eV_per_atom_in_ranges_from_the_fermi_level": {"−1.5 to 0 eV": 1.05, "−0.3 to 0 eV": 0.77, "0 to 0.3 eV": 0.33, "0 to 1.5 eV": 0.067}, "shares_at_the_fermi_level_percent": {"O 2p": 96, "Ba 5d": 2, "the rest": 2}, "states_at_the_fermi_level_per_eV_per_atom_of_its_element": {"Ba 5d": 0.039, "Ta 5d": 0.016, "O 2p": 0.77}}, "structure": {"cell": {"a": 8.199}, "sites": [["Ba", "8c", 0.25, 0.25, 0.25], ["Mg", "4a", 0, 0, 0], ["Ta", "4b", 0.5, 0.5, 0.5], ["O", "24e", 0.2572, 0, 0]], "relaxed_in": "r²SCAN", "starting_structure": "a calculated one from the Alexandria database"}, "ground_state": {"method": "r²SCAN", "program": "our DFT code", "energy_above_hull_meV_per_atom": 77, "magnetic_order": "ferromagnetic"}, "notes_on_the_results": {"notes": ["Within 1.5 eV of the Fermi level the density of states, per eV and atom and averaged over about 0.1 eV, is highest (1.40) at −0.65 eV. It stays above half of that from −1.78 to −0.12 eV, which reaches beyond those 1.5 eV. Within 1.5 eV of the Fermi level it is lowest (0.000) at the upper end of that range.", "The remaining notes are on the crystal's structure and ground state.", "The crystal's carriers and moments are those of holes in its anions' p bands. A functional without exact exchange spreads such holes too far, and so can a hybrid on the same symmetric structure. A real crystal would probably trap them, on single anions or in bonds between two, and not be a magnetic metal."]}, "run_times": {"this_property": ["Our DFT code, r²SCAN single point with density of states, 2 runs (10 atoms, 8×8×8 k-mesh, 14×14×14 k-mesh for the density of states, spin-polarised): 16 to 20 s each on 16 vCPUs (AMD EPYC).", "Of these, the runs added for the analysis of the shells (methods run: r²SCAN) used 5.3 vCPU-minutes.", "Of these, the runs added for the analysis of the Fermi level (methods run: r²SCAN) used 4.3 vCPU-minutes.", "A calculation may also rest on runs that weren't added for it."]}}